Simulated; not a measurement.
{"formula": "AgAlGe2O6", "space_group": "C2/c", "property": "point defect", "of": {"defect": "Ge on Al's site"}, "method": {"name": "r²SCAN supercell at one k-point, searched from several starting structures in PBEsol, relaxed in VASP, given its energies by single points in our DFT code, corrected for its size, and set against HSE06's band edges", "program": "VASP 6.6.1 for the supercells' structures, with our DFT code for their energies, our DFT code for the band edges and the permittivity, and pydefect 0.10.1 for the correction", "known_error": "This sort of defect wasn't checked systematically, but donors' levels deeper than 0.1 eV were 0.4 eV from measured ones on average, and anion vacancies' 0.6 eV; formation energies were 0.5 eV off for Schottky and Frenkel pairs, nearly all in halides, and a like calculation of neutral oxygen vacancies was 0.8 eV off. All those tests but the oxygen vacancies' had VASP's energies for the supercells, and not our DFT code's. The cells weren't relaxed again in our DFT code, which would usually change the energies only slightly."}, "notes": ["Charges from +1 to −1 were calculated, in a supercell of 80 atoms whose images lie 10.2 Å apart. There, at one mean-value k-point, away from Γ, VASP relaxed twelve defect structures with PBEsol, and then, with r²SCAN, the best at each charge that the defect held. A relaxation stops, often at its first step in the second functional, once it is predicted to gain under 4 meV more in the first or 8 meV in the second, and that gain is counted. One that runs out of steps may have up to 50 meV left. The size correction (after Kumagai and Oba) uses a static permittivity of 6.1 to 8.9 by axis.", "The remaining notes are on the crystal's structure and ground state.", "r²SCAN puts Cu's and Ag's filled d levels too high, so such a compound's gap is typically 0.8 to 1.5 eV too narrow, and can close."], "caution": "Some of these results are doubtful; see the notes after them.", "values": {"host_band_gap_eV": 3.24, "stable_charges": null, "transition_levels": [{"charges": "+1/0", "above_valence_band_eV": null, "below_conduction_band_eV": null}, {"charges": "0/-1", "above_valence_band_eV": null, "below_conduction_band_eV": null}], "formation_energy_with_fermi_level_at_valence_band_top_eV": {"+1": -0.69, "0": null, "-1": 4.92}, "formation_energy_with_fermi_level_in_mid_gap_eV": null, "growth_for_these_energies": {"chemical_potentials_from_elements_at_0_K_eV": {"Ge": -3.82, "Al": -7.09}, "in_equilibrium_with": ["the phases into which the crystal would decompose, in its place", "elemental Ag", "solid GeO₂ from the Materials Project", "solid AgAlO₂ from the Materials Project", "solid Al₂GeO₅ (structure by analogy)"]}, "unpaired_electrons": {"+1": 0, "0": 1, "-1": 0}}, "structure": {"cell": {"a": 9.997, "b": 10.932, "c": 5.432, "beta": 112.04}, "sites": [["Ag", "4e", 0, 0.0978, 0.25], ["Al", "4e", 0, 0.7855, 0.25], ["Ge", "8f", 0.1907, 0.417, 0.1875], ["O", "8f", 0.0928, 0.2894, 0.045], ["O", "8f", 0.1233, 0.1125, 0.6932], ["O", "8f", 0.1537, 0.4577, 0.4688]], "relaxed_in": "r²SCAN", "starting_structure": "a calculated one from the Alexandria database"}, "ground_state": {"method": "r²SCAN", "program": "our DFT code", "energy_above_hull_meV_per_atom": 75, "magnetic_order": "none"}, "notes_on_the_results": {"notes": ["Aligned by the mean electrostatic potential, HSE06's valence-band top lies 0.90 eV below r²SCAN's, and its conduction-band bottom 0.40 eV above r²SCAN's, whose gap is 1.94 eV with the supercell's settings. Unless it is said below, a deep level stays put while those edges move, so its depth changes by that edge's shift.", "The formation energies and levels are from single points in our DFT code with r²SCAN, at the same k-point, on the structures that VASP relaxed: the perfect cell's and the defect's at charges of +1, 0 and −1, and also as the trapped electron distorts it. The elements' energies are our DFT code's too, as the chemical potentials are. The structures, the spins, the orbitals that decide which states count and the relaxation that follows a capture are VASP's. So are r²SCAN's own gap and band edges above.", "The charges' crossing (+1/−1) lies 2.81 eV above the valence-band top.", "At a charge of +1, it has 4 O at 1.75 to 1.79 Å, where Al had 4 O at 1.73 to 1.77 Å. At a charge of −1, it has 4 O at 1.85 to 2.16 Å, where Al had 4 O at 1.73 to 1.77 Å, and lies 0.4 Å off the site, and 2 O atoms have moved 0.9 to 1.1 Å off their sites. At a charge of 0 the defect has the localised electron. 35% of its orbital is on one Ge, with 38% in all on two O nearby. The Ge's 4 bonds to O, of 1.75 to 1.79 Å, lengthen by between 0.07 and 0.14 Å. At one O, the angle between its two bonds closes from 140° to 120°.", "By these energies the crystal can't form from O₂ at 1000 K and 1 bar (−1.10 eV for O), so, of the growths that its competing phases allow, the one that needs the least of that gas is taken, whether or not it is the best. These energies put the crystal 75 meV per atom above its competing phases of other formulas, so it is taken as level with them, which narrows the chemical potentials' range or fixes them.", "The following capture's numbers are only for information, and aren't settled, since the energy of one of its two charges isn't. At a charge of 0 the defect can capture a hole from the valence-band top, which frees 2.57 eV. The atoms then move, by 4.4 amu^½ Å in mass-weighted distance, and give 1.56 eV to phonons, so the emission peaks at 1.01 eV. Of that relaxation, 0.33 eV is the correction for the cell's size, mostly for the ions' polarisation beyond it. The motion and its forces are only those within the cell. By the forces that set off that motion, the phonons' mean energy is 54 meV, and so the Huang–Rhys factor is 29. That makes the band 0.68 eV wide at half its height in the cold, and 0.77 eV at 300 K. The two states' parabolas cross 0.16 eV up, which is the classical barrier to capture without light. Any error in HSE06's gap passes into these energies.", "At a charge of 0 the electron is loosely trapped. In our tests such ones came out up to 1.1 eV deeper than in HSE06, so that charge's energy and levels aren't settled. That charge may be the lowest in mid-gap, so the energy there isn't settled.", "These numbers aren't settled, and are only for information. The charges that came out stable are +1, 0 and −1. With the Fermi level at the valence-band top, the formation energy came out at 1.88 eV at a charge of 0. A localised carrier's energy is from an orbital of the distorted cell without it, and moves with its band edge from r²SCAN to HSE06. Counted from the valence-band top, the runs put the level (+1/0) at 2.57 eV and the level (0/−1) at 3.05 eV. In mid-gap the formation energy came out at 0.93 eV.", "With the Fermi level less than 0.69 eV above the valence-band top its energy is below zero, so it would form until it had pushed the Fermi level back. No growth is in equilibrium with so unstable a crystal. Its own atoms' chemical potentials are on average 0.07 eV higher than those that are used, and one element's may be many times that, which would shift the formation energies, but not the levels.", "Only the nearest neighbours are listed, so longer bonds may be left out. HSE06 often makes so wide a gap too narrow, by a few tenths of an eV or, in the widest, by over 2 eV, so levels may lie further from one edge or both than is given, and one just inside the true gap may be missed. The edges' error also passes into the formation energies of charged states, and of those with a shallow or localised carrier."]}, "run_times": {"this_property": ["Our DFT code, r²SCAN single point (20 atoms, 36 k-points): 11 s on 4 vCPUs (AMD EPYC).", "Our DFT code, HSE06 single point with band energies (20 atoms, 36 k-points, bands at 1 k-point): 84 s on 16 vCPUs (AMD EPYC).", "Our DFT code, r²SCAN single point with band energies (20 atoms, 75 k-points, bands at 4 k-points): 15 s on 4 vCPUs (AMD EPYC).", "Our DFT code, r²SCAN DFPT Γ-point phonons, permittivity and Born charges with their ground state (20 atoms, 60 k-points, further k-points of its own for the field's response): 91 s on 16 vCPUs (AMD EPYC).", "pydefect, finite-size charge corrections, 16 runs: 2 to 4 s each on 4 vCPUs (AMD EPYC), summing to 40 s.", "Our DFT code, r²SCAN single point, 5 runs (80 atoms, 1 k-point): from 23 s to 2.7 min (spin-polarised) on 4 vCPUs (Intel Xeon), summing to 6.4 min.", "Our DFT code, r²SCAN single point with band energies (20 atoms, 75 k-points, bands at 14 k-points): 59 s on 4 vCPUs (Intel Xeon).", "Its runs, timed or not, include those on the perfect crystal, and any on an element, but not those behind its hull of competing phases."]}}